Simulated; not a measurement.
{"reaction": "[FeF(H₂O)₅]²⁺ + F⁻ ⇌ [FeF₂(H₂O)₄]⁺ + H₂O", "what": "Binding of F⁻, to give Fe(III) with 2 × fluoride, at a net charge of +1", "ligand": {"name": "fluoride", "as_a_neutral_molecule": "HF", "SMILES_without_its_movable_protons,_and_with_its_donors_numbered": "[F-:1]"}, "about": "An equilibrium in water at 25 °C and infinite dilution, of the sort that decides what wet etches, cleans and polishes dissolve and keep in solution. A complex here has one central atom, and is given in its lowest form found, with whatever number of bound waters that has. Ions and ligands are crossed to fill series, so many of these species would really precipitate, polymerise or react further, or form too slowly to be seen, and none of that is considered.", "series": ["Binding of F⁻, to give M(III) with 2 × fluoride, at a net charge of +1", "Binding of L, with a charge of −1, to give Fe(III) with 2 × L, at a net charge of +1", "Binding of F⁻, to give Fe(III) with n × fluoride, at a net charge of +3 − n"], "method": {"solvent": "There are two models of the water, both inside a continuum. The fuller one gives each solute 12 explicit outer waters, beyond any that are bound to its centre. The other has no outer waters. The continuum has no hydrogen bonds, and hydrates small or highly charged ions too weakly, so without outer waters a reaction that neutralises charge is often too favourable by many powers of ten.", "structures": "The learned potential OrbMol-v2, with a cheap continuum and corrections from DFT, searched the number of bound waters, the donors, the protons' places, the shape and the conformation. The lowest forms were then relaxed in B3LYP-D4 by PySCF, in C-PCM water with SMD's radii, with def2-SVP on H to F, def2-TZVP on heavier atoms (less the main groups' f functions), and diffuse functions on N, chalcogens and halogens. They were ranked by their free energy in ωB97M-V, the main method, less 8 kJ/mol for each bound water, which is our estimate of its gain from outer waters. The lowest was given outer waters, as were any close second and any likely form with one or two more bound waters, which may last only among outer ones. The lowest of those was then taken, by that method and the potential's vibrations, or by DFT's own where those were in doubt. It's used in every method. The model with no outer waters uses the form from which that cluster was begun, which needn't be its own lowest. Except under its clusters, a species is described below as it is with no outer waters.", "outer_waters": "The learned potential searched about 250 arrangements of the outer waters on that form, and B3LYP-D4 relaxed the whole of the likeliest cluster in which the solute keeps its protons and ligands. Its vibrations are from one-sided differences of DFT's forces, less the potential's estimate of their anharmonic error. A solute X has the chemical potential of X(H₂O)₁₂, less that of (H₂O)₁₂ at a twelfth of the liquid's concentration. One minimum so stands for the liquid's many arrangements. Bound waters may come off as it relaxes, which leaves more than 12 outer ones, and those further ones are subtracted at water's own chemical potential. The solute's conformation isn't searched again among the waters, so it may keep an inner hydrogen bond that they would really open. A free ligand, or an ion with only water's ligands, usually has the mean of two or three independent searches. Any CCSD(T) value with outer waters is ωB97M-V's, plus what CCSD(T) changes in the reaction without them, in which each proton is for this counted as H₃O⁺ less H₂O. There is none if a species has another form among the waters.", "free_energies": "All methods share the terms for nuclear motion: a rigid rotor with B3LYP-D4's unscaled harmonic vibrations, from differences of its forces, with Grimme's free-rotor entropy for modes under about 100 cm⁻¹. Small imaginary wavenumbers, which waters' nearly free turns often give, count as real. The terms include the spin's multiplicity and the symmetry number, which for a complex and its clusters is that of its donors on the nearest ideal polyhedron, halved if it's chiral and its ligand isn't. A linear complex has the whole molecule's, if that is larger. Other forms, conformers and orbital degeneracy aren't counted. Solutes are at 1 mol/L, and water is the pure liquid.", "stand_ins": "So it searched again, with a closed-shell element standing in for the centre, for the forms of [FeF(H₂O)₅]²⁺, and for the forms of [FeF₂(H₂O)₄]⁺. DFT relaxed both results with the real element, and the second was taken if it was clearly lower or a new form.", "energies": "Final energies are single points by PySCF, in the def2-TZVPD basis with density fitting, in SMD's continuum of water at 25 °C, with SMD18's radii for Br and I and at least 2 Å for each metal. Elements past Kr have def2's scalar-relativistic core potentials, and there is no other relativity, no spin–orbit coupling and no counterpoise correction. The second continuum is C-PCM, with 1.2 times the van der Waals radii (1.32 Å for H, and at least 2.4 Å for metals) and no surface tensions. The values in a vacuum are on the same structures. There most ions with two or more negative charges don't bind their last electrons, which only the basis holds in. Open shells are unrestricted. Several fillings of the centre's open shell were tried where its levels lie close.", "water": "With outer waters, a water molecule's chemical potential is the step from (H₂O)₁₂ to (H₂O)₁₃, by the means of about 16 searches of each. Without them, it's that of one molecule in the continuum, at 55.34 mol/L.", "properties": "Charges, spins and Wiberg's bond orders are of ωB97M-V's orbitals in SMD, in intrinsic atomic orbitals that are built on the free atoms' Hartree–Fock orbitals. The frontier levels are that calculation's too, where the lowest empty one is often a diffuse state, and the dipole is about the centre of mass.", "tests": "Of 464 species that were searched again with twice the starts, 13 came out over 14 kJ/mol lower with outer waters, which is 2.5 powers of ten in a constant, and 13 as much higher. The largest fall was 25 kJ/mol. Of 925 searches of outer waters on ions that had several, 1 ended over 25 kJ/mol above their middle one, or the lower of two. Such a stray is left out, but wouldn't be noticed in a complex with a ligand, which nearly always has only one. In 189 reactions with no outer waters, ωB97M-V/def2-QZVPPD was 2.9 kJ/mol from the main method on average (4.2% of their free energies' mean size). In 189 reactions with no outer waters, ωB97M-V by Psi4 was 0.9 kJ/mol from the main method on average (1.3% of their free energies' mean size).", "runs": "The runs below include those on rival forms, whose warnings needn't apply to the forms that are used."}, "results": [{"model": "with 12 outer waters", "equation": "[FeF(H₂O)₅]²⁺ + F⁻ ⇌ [FeF₂(H₂O)₄]⁺ + H₂O", "known_error": "Against 553 binding constants that were measured, or follow from measured constants, ωB97M-V's values with 12 outer waters were 2.5 powers of ten off on average (50% of their mean size), with a mean error of +1.8. The other methods' average misses were: PBE0-D3(BJ) 3.3, r²SCAN-D4 2.9, CCSD(T) 2.5 (on 131). Between like-charged cases that differ only in the ion or the ligand, the 2741 changes were off by 67% of their measured mean size, and 92% of the 1754 of a power of ten or more had the right sign. Within one oxidation state, the 2708 changes were off by 67% of their measured mean size, and 92% of the 1736 of a power of ten or more had the right sign. The check of ωB97M-V, whose marks were 2 powers of ten, 50% and 85%, was missed. For the 270 with a ligand that we class, like this one, as binding by one donor, the mean error was +0.3, with a standard deviation of 1.9. For the 137 with this case's charges, the mean error was +1.3, with a standard deviation of 2.0. For the 19 with this ion, the mean error was +2.4, with a standard deviation of 4.2. For the 44 with this ligand, the mean error was +0.1, with a standard deviation of 1.5.", "scatter": "Independent searches of one solute's outer waters scatter by about 6 kJ/mol, which here is a standard deviation of about 1.5 in the value.", "log₁₀ K of binding": {"ωB97M-V": 6.7, "PBE0-D3(BJ)": 5.9, "r²SCAN-D4": 5.6}, "agreement": "The 3 methods agree in sign, and span 1.1, or 16% of ωB97M-V's value. They share the structures and the model of the water, whose errors aren't in that spread."}, {"model": "with no outer waters", "equation": "[FeF(H₂O)₅]²⁺ + F⁻ ⇌ [FeF₂(H₂O)₄]⁺ + H₂O", "known_error": "Against 553 binding constants that were measured, or follow from measured constants, ωB97M-V's values with no outer waters were 9.3 powers of ten off on average (185% of their mean size), with a mean error of +9.3. The other methods' average misses were: PBE0-D3(BJ) 10.0, r²SCAN-D4 10.1, LC-ωPBE-D3(BJ) 10.4, CCSD(T) 9.1 (on 188). Between like-charged cases that differ only in the ion or the ligand, the 2741 changes were off by 121% of their measured mean size, and 93% of the 1754 of a power of ten or more had the right sign. Within one oxidation state, the 2708 changes were off by 120% of their measured mean size, and 93% of the 1736 of a power of ten or more had the right sign. The check of ωB97M-V, whose marks were 2 powers of ten, 50% and 85%, was missed. For the 270 with a ligand that we class, like this one, as binding by one donor, the mean error was +6.9, with a standard deviation of 5.1. For the 137 with this case's charges, the mean error was +7.7, with a standard deviation of 4.2. For the 19 with this ion, the mean error was +18.2, with a standard deviation of 9.7. For the 44 with this ligand, the mean error was +14.4, with a standard deviation of 3.7.", "log₁₀ K of binding": {"ωB97M-V": 22.6, "PBE0-D3(BJ)": 22.7, "r²SCAN-D4": 24.2, "LC-ωPBE-D3(BJ)": 22.0}, "agreement": "The 4 methods agree in sign, and span 2.2, or 10% of ωB97M-V's value. They share the structures and the model of the water, whose errors aren't in that spread.", "in_another_continuum": {"ωB97M-V in C-PCM": 26.8}}], "free_energy's_parts_kJ_per_mol": {"ωB97M-V energy in a vacuum": -1026.6, "ωB97M-V SMD solvation": 905.5, "B3LYP-D4 nuclear motion, with spin and symmetry": -8.2, "total with no outer waters": -129.2, "ωB97M-V change to the model with outer waters": 90.8, "total with 12 outer waters": -38.4}, "species": [{"species": "[FeF(H₂O)₅]²⁺", "spin": "sextet", "spins_tried": ["sextet"], "ωB97M-V_⟨S²⟩": 8.755, "coordination_number": 6, "shape": "octahedral", "opposite_each_other": ["F and H₂O", "H₂O and H₂O", "H₂O and H₂O"], "bonds_to_the_centre": [{"donor": "F", "B3LYP-D4_lengths_Å": [1.821], "ωB97M-V_bond_orders": [0.53]}, {"donor": "H₂O", "B3LYP-D4_lengths_Å": [2.068, 2.071, 2.075, 2.076, 2.094], "ωB97M-V_bond_orders": [0.23, 0.23, 0.24, 0.23, 0.2]}], "ωB97M-V_charges_e": {"Fe": 1.99, "F": -0.68, "H₂O, on average": 0.14}, "ωB97M-V_spin_on_the_centre": 4.38, "most_positive_proton": {"on": "O", "ωB97M-V_charge_e": 0.453, "B3LYP-D4_bond_length_Å": 0.973}, "ωB97M-V_levels_eV": {"highest filled": -12.325, "lowest empty": -2.041}, "ωB97M-V_dipole_D": 11.41, "ωB97M-V_SMD_solvation_energy_kJ_per_mol": -994.3, "B3LYP-D4_zero_point_energy_kJ_per_mol": 331.6, "symmetry_number": 4, "searched": {"relaxations by the learned potential": 396, "constitutions ranked by DFT": 18, "forms that DFT began to relax": 12}, "its_clusters_with_outer_waters": [{"hydrogen_bonds_given_to_the_outer_waters": 10, "hydrogen_bonds_taken_from_them": 3, "ωB97M-V_charge_on_them_e": 0.73, "B3LYP-D4_bonds_to_the_centre_Å": {"F": [1.849], "H₂O": [2.04, 2.072, 2.075, 2.102, 2.118]}, "ωB97M-V_chemical_potential_less_that_with_no_outer_waters_kJ_per_mol": -54.1}]}, {"species": "F⁻", "spin": "singlet", "ωB97M-V_most_negative_donor's_charge_e": -1.0, "ωB97M-V_levels_eV": {"highest filled": -10.196, "lowest empty": 3.901}, "ωB97M-V_dipole_D": 0.0, "ωB97M-V_SMD_solvation_energy_kJ_per_mol": -358.7, "B3LYP-D4_zero_point_energy_kJ_per_mol": 0.0, "symmetry_number": 1, "its_clusters_with_outer_waters": [{"hydrogen_bonds_given_to_the_outer_waters": 0, "hydrogen_bonds_taken_from_them": 5, "ωB97M-V_charge_on_them_e": -0.36, "ωB97M-V_chemical_potential_less_that_with_no_outer_waters_kJ_per_mol": -73.5}, {"hydrogen_bonds_given_to_the_outer_waters": 0, "hydrogen_bonds_taken_from_them": 4, "ωB97M-V_charge_on_them_e": -0.35, "ωB97M-V_chemical_potential_less_that_with_no_outer_waters_kJ_per_mol": -68.4}, {"hydrogen_bonds_given_to_the_outer_waters": 0, "hydrogen_bonds_taken_from_them": 4, "ωB97M-V_charge_on_them_e": -0.33, "ωB97M-V_chemical_potential_less_that_with_no_outer_waters_kJ_per_mol": -70.5}]}, {"species": "[FeF₂(H₂O)₄]⁺", "spin": "sextet", "spins_tried": ["sextet"], "ωB97M-V_⟨S²⟩": 8.755, "coordination_number": 6, "shape": "octahedral", "opposite_each_other": ["F and H₂O", "F and H₂O", "H₂O and H₂O"], "bonds_to_the_centre": [{"donor": "F", "B3LYP-D4_lengths_Å": [1.844, 1.845], "ωB97M-V_bond_orders": [0.47, 0.47]}, {"donor": "H₂O", "B3LYP-D4_lengths_Å": [2.109, 2.11, 2.137, 2.139], "ωB97M-V_bond_orders": [0.21, 0.21, 0.18, 0.18]}], "ωB97M-V_charges_e": {"Fe": 1.97, "F, on average": -0.71, "H₂O, on average": 0.11}, "ωB97M-V_spin_on_the_centre": 4.35, "most_positive_proton": {"on": "O", "ωB97M-V_charge_e": 0.445, "B3LYP-D4_bond_length_Å": 0.973}, "ωB97M-V_levels_eV": {"highest filled": -11.803, "lowest empty": -1.32}, "ωB97M-V_dipole_D": 15.43, "ωB97M-V_SMD_solvation_energy_kJ_per_mol": -416.7, "B3LYP-D4_zero_point_energy_kJ_per_mol": 268.7, "symmetry_number": 2, "searched": {"relaxations by the learned potential": 396, "constitutions ranked by DFT": 20, "forms that DFT began to relax": 14}, "other_forms": [{"form": "[FeF₂(H₂O)₃]⁺", "spin": "sextet", "shape": "trigonal bipyramidal", "donors": {"F": 2, "H₂O": 3}, "free_energy_above_it_with_no_outer_waters_kJ_per_mol": {"ωB97M-V": 28.1, "PBE0-D3(BJ)": 23.0, "r²SCAN-D4": 27.5, "LC-ωPBE-D3(BJ)": 21.4}}, {"form": "[FeF₂(H₂O)₅]⁺", "spin": "sextet", "shape": "pentagonal bipyramidal", "donors": {"F": 2, "H₂O": 5}, "free_energy_above_it_with_no_outer_waters_kJ_per_mol": {"ωB97M-V": 45.9, "PBE0-D3(BJ)": 50.5, "r²SCAN-D4": 41.8, "LC-ωPBE-D3(BJ)": 55.5}}], "B3LYP-D4_harmonic_wavenumbers_cm⁻¹": "75i 52 91 98 114 122 129 158 160 173 189 193 227 278 282 352 357 403 414 457 462 533 550 605 636 646 666 1576 1578 1583 1605 3728 3729 3734 3737 3802 3803 3808 3810", "B3LYP-D4_atoms_Å": "Fe 0.000 0.000 0.000; F 0.571 -1.468 -0.959; F 1.595 0.830 0.413; O -0.021 -1.117 1.789; O -2.008 -0.621 -0.396; O -0.195 1.189 -1.732; O -0.987 1.517 1.137; H -0.332 -2.036 1.713; H -0.528 -0.721 2.519; H -2.109 -1.575 -0.556; H -2.696 -0.386 0.249; H -0.054 2.143 -1.605; H -1.045 1.103 -2.198; H -0.455 2.320 1.273; H -1.862 1.821 0.843", "its_clusters_with_outer_waters": [{"hydrogen_bonds_given_to_the_outer_waters": 8, "hydrogen_bonds_taken_from_them": 3, "ωB97M-V_charge_on_them_e": 0.53, "B3LYP-D4_bonds_to_the_centre_Å": {"F": [1.889, 1.895], "H₂O": [2.055, 2.083, 2.089, 2.146]}, "ωB97M-V_chemical_potential_less_that_with_no_outer_waters_kJ_per_mol": -43.1}], "the_first_cluster's_B3LYP-D4_atoms_Å": "Fe 0.000 0.000 0.000; F 0.370 -1.579 -0.968; F 1.810 0.421 0.374; O -0.289 -1.045 1.745; O -2.074 -0.273 -0.477; O 0.027 1.133 -1.754; O -0.563 1.684 1.089; H -0.613 -1.989 1.680; H -0.873 -0.598 2.427; H -2.543 -1.037 -0.042; H -2.590 0.530 -0.196; H -0.354 2.061 -1.692; H -0.509 0.683 -2.456; H -0.073 2.535 0.924; H -1.532 1.887 1.026; O -0.899 -5.242 3.668; H -0.273 -4.900 4.326; H -1.713 -5.406 4.170; O 0.739 3.966 0.537; H 0.869 4.631 1.229; H 1.643 3.641 0.277; O -3.186 1.866 0.648; H -3.585 2.599 0.128; H -3.847 1.449 1.237; O 2.982 2.725 -0.284; H 3.789 2.837 0.241; H 2.636 1.833 -0.044; O -0.911 3.617 -1.656; H -1.859 3.721 -1.428; H -0.412 3.939 -0.874; O -0.020 -4.209 -0.760; H -0.605 -4.506 -1.473; H 0.139 -3.253 -0.937; O -3.459 -2.183 0.800; H -2.745 -2.785 1.139; H -4.055 -2.735 0.270; O -1.265 -3.516 1.562; H -1.134 -4.139 2.317; H -0.844 -3.919 0.762; O -1.743 -0.307 -3.251; H -2.115 -0.408 -2.348; H -2.400 0.211 -3.741; O -4.312 -0.036 2.304; H -4.135 -0.863 1.794; H -5.120 -0.203 2.813; O -1.874 0.068 3.577; H -1.632 1.001 3.683; H -2.784 0.083 3.192; O -3.695 3.930 -1.060; H -4.274 3.794 -1.827; H -3.933 4.809 -0.722"}], "run_times": ["a search by a learned potential (OrbMol-v2, with a cheap continuum), with single points by B3LYP-D4 in C-PCM water in PySCF, 3 runs (3 to 20 atoms): 18 to 205 s each on 8 vCPUs (AMD EPYC, Intel Xeon).", "relaxation of the likeliest forms by B3LYP-D4 in C-PCM water, in PySCF, 5 runs (15 to 20 atoms): 86 to 548 s each on 8 vCPUs (AMD EPYC, Intel Xeon).", "a search by a learned potential (OrbMol-v2, with a cheap continuum), with single points and forces by B3LYP-D4 in C-PCM water in PySCF, 2 runs (18 to 20 atoms): 212 to 224 s each on 8 vCPUs (AMD EPYC).", "a search by a learned potential (OrbMol-v2, with a cheap continuum and a closed-shell stand-in for the centre), with single points and forces by B3LYP-D4 in C-PCM water in PySCF, 2 runs (15 to 17 atoms): 206 to 209 s each on 8 vCPUs (AMD EPYC).", "relaxation of the likeliest forms by B3LYP-D4 in C-PCM water, in PySCF (3 atoms): 17 s on 4 vCPUs (AMD EPYC).", "vibrations by B3LYP-D4 in C-PCM water, in PySCF (3 atoms): 5 s on 4 vCPUs (AMD EPYC).", "def2-TZVPD single points in PySCF, in four functionals in SMD water, and in ωB97M-V also in C-PCM and a vacuum, 11 runs (1 to 18 atoms): 8 to 615 s each on 4 vCPUs (AMD EPYC, Intel Xeon).", "vibrations by B3LYP-D4 in C-PCM water, in PySCF, 4 runs (12 to 18 atoms): 143 to 354 s each on 16 vCPUs (AMD EPYC, Intel Xeon).", "a search of outer waters by a learned potential (OrbMol-v2, with a cheap continuum), 5 runs (37 to 53 atoms): 409 to 1,112 s each on 32 vCPUs (AMD EPYC).", "relaxation with outer waters by B3LYP-D4 in C-PCM water, in PySCF, 5 runs (37 to 53 atoms): 219 to 2,225 s each on 16 vCPUs (AMD EPYC).", "vibrations with outer waters by B3LYP-D4 in C-PCM water, in PySCF, 9 runs (37 to 53 atoms): 590 to 1,734 s each on 32 vCPUs (AMD EPYC, Intel Xeon).", "def2-TZVPD single points in PySCF, in three functionals in SMD water, 2 runs (51 to 53 atoms): 1,233 to 1,580 s each on 16 vCPUs (Intel Xeon).", "single point by B3LYP-D4 in C-PCM water, in PySCF (1 atoms): 10 s on 4 vCPUs (AMD EPYC).", "def2-TZVPD single points in PySCF, in three functionals in SMD water, 3 runs (37 atoms): 510 to 528 s each on 8 vCPUs (AMD EPYC)."]}